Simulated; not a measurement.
{"formula": "Li4Al3Ge3O12Br", "space_group": "P-43n", "property": "surface energy and band edges", "of": {"face": "(1 1 0)", "termination": "half a plane of AlGe, with 2 O at 0.25 Å beneath it as cut"}, "method": {"name": "r²SCAN on a slab, with HSE06 for the band edges that are marked so", "program": "dft", "known_error": "In our tests on ten faces, ionisation energies were on average 0.4 eV off in HSE06 and 0.8 in r²SCAN, and up to 1.1 and 1.7 too low (MgO), and seven faces' affinities 0.3 and 0.4 eV off on average, and up to 0.9 and 1.2; the surface energy is untested."}, "notes": ["The cut parts groups that share a corner in the crystal, and leaves the bridging O on only one of them. Such a face may bond again in a way that wasn't found, and lie much lower.", "The band edges are the crystal's own, and leave out the face's states in the gap.", "The cut leaves half of one plane on each side, and a face that ends in a whole plane can have very different values.", "The cut breaks 7.6 Li–O (2.00 Å), 3.8 Al–O (1.75 Å) and 3.8 Ge–O (1.75 Å) bonds per nm², for the two new faces together.", "The slab is bare and stoichiometric. A learned potential (PET-OMat) chose its cut and starting positions, from which r²SCAN relaxed it, with its middle held. A reconstruction may have been missed.", "The remaining notes are on the crystal's structure and ground state.", "The gap in r²SCAN is typically 20 to 30% too narrow, by our tests."], "caution": "Some of these results are doubtful; see the notes after them.", "structure": {"cell": {"a": 8.645}, "sites": [["Li", "8e", 0.1791, 0.1791, 0.1791], ["Al", "6c", 0.25, 0.5, 0], ["Ge", "6d", 0.25, 0, 0.5], ["O", "24i", 0.0971, 0.3621, 0.6384], ["Br", "2a", 0, 0, 0]], "relaxed_in": "r²SCAN", "starting_structure": "a calculated one from the Materials Project", "slab": {"atoms": 138, "thickness_A": 18.3, "surface_cell": {"a": 8.65, "b": 12.23, "gamma": 90.0}}}, "values": {"surface_energy_J_per_m2": 1.74, "ionisation_energy_eV": 7.3, "electron_affinity_eV": 2.82, "ionisation_energy_hse06_eV": 7.79, "electron_affinity_hse06_eV": 2.49, "gap_at_face_eV": 3.72, "filled_surface_states_above_valence_top_eV": 0.76, "tensile_surface_stress_averaged_over_directions_N_per_m": 0.5, "outer_atoms_move_out_from_slab_middle_A": {"Al": -0.54, "Ge": 0.3}}, "ground_state": {"method": "r²SCAN", "program": "dft", "energy_above_hull_meV_per_atom": 2, "magnetic_order": "none"}, "notes_on_the_results": {"notes": ["Relaxing forms new O–O bonds of 1.48 Å.", "It moves O atoms by up to 1.8 Å, so the values are of a face that has rearranged, and may no longer end as it was cut.", "Another cut of this face, which the learned potential puts about as low or lower, wasn't calculated to the end or failed a check."]}, "run_times": {"this_property": ["The learned potential PET-OMat, first guess at the structure, which DFT may not use (46 atoms): 10 s on 4 vCPUs (AMD EPYC).", "The learned potential PET-OMat, screening and relaxations of candidate slabs, 8 runs: from 9 s (at most 128 atoms) to 9.4 min (at most 200 atoms, 6 faces) on 16 vCPUs, summing to 32 min.", "r²SCAN single point, 22 runs: from 13 s (92 atoms, 2 k-points, cell with vacuum) to 19 min (276 atoms, 15 k-points, cell with vacuum) on 16 vCPUs (AMD EPYC), summing to 1.7 h.", "r²SCAN single point, 5 runs (46 atoms): from 20 s (3×3×3 k-mesh) to 75 s (42 k-points) on 4 vCPUs (AMD EPYC), summing to 3.6 min.", "r²SCAN relaxation in a fixed cell, 2 runs (4 k-points, cell with vacuum): 56 s (92 atoms, 8 steps) and 72 s (138 atoms, 7 steps) on 16 vCPUs (AMD EPYC).", "r²SCAN single point with band energies (138 atoms, 6 k-points, bands at 17 k-points, cell with vacuum): 2.5 min on 16 vCPUs (AMD EPYC).", "r²SCAN single point with band energies (46 atoms, 3×3×3 k-mesh, bands at 1 k-point): 17 s on 4 vCPUs (AMD EPYC).", "HSE06 single point with band energies (46 atoms, 3×3×3 k-mesh, bands at 1 k-point): 31 s on 32 vCPUs (AMD EPYC).", "HSE06 single point (92 atoms, 2 k-points, cell with vacuum): 78 s on 16 vCPUs (AMD EPYC).", "Together these used 38 vCPU-hours.", "These runs were for 8 cuts of its faces together."]}}